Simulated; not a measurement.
{"formula": "Ga8SbAs7", "space_group": "F-43m", "property": "dielectric response", "method": {"name": "r²SCAN perturbation theory, at 0 K", "program": "dft", "known_error": "In our tests against measurements, in r²SCAN, electronic permittivities of main-group and closed-shell compounds were typically 4% too high (65 crystals), and static ones under 20 were 4% off (85, mostly measured at room temperature)."}, "notes": ["In our tests on crystals that have gaps under 1.5 eV and no Pb or Bi, the electronic permittivity was up to 40% off.", "The indices and the reflectance, at normal incidence, hold well below the gap and above the vibrations, and the polarisability is by Clausius and Mossotti's relation.", "Tensors have x along a and y in the plane of a and b, and a Born tensor is that of the atom at its site's listed position, with a row for each direction of the field. An element's sites are numbered in the structure's order.", "The listed frequencies are harmonic, at Γ and transverse, with each degenerate set given once. Stability away from Γ wasn't calculated.", "The static permittivity is for a cell that keeps its shape, so it leaves out any part from a piezoelectric strain.", "The values leave out spin–orbit coupling.", "The remaining notes are on the crystal's structure and ground state.", "With spin–orbit coupling a gap in r²SCAN is usually too narrow, so it needn't be nearer the real one than the gap without."], "caution": "Some of these results are doubtful; see the notes after them.", "structure": {"cell": {"a": 11.455}, "sites": [["Ga", "16e", 0.1295, 0.1295, 0.1295], ["Ga", "16e", 0.6247, 0.6247, 0.6247], ["Sb", "4a", 0, 0, 0], ["As", "4b", 0.5, 0.5, 0.5], ["As", "24g", 0.0001, 0.25, 0.25]], "relaxed_in": "r²SCAN", "starting_structure": "an ordered model of a disordered alloy, made by putting other elements into a structure from the Materials Project or the Crystallography Open Database and relaxing it with the learned potential PET-OMat"}, "values": {"static_permittivity": 14.4, "electronic_permittivity": 12.4, "ionic_permittivity": 1.92, "refractive_index": 3.53, "principal_refractive_indices": [3.528, 3.528, 3.528], "birefringence": 0.0, "reflectance_below_the_gap": 0.312, "electronic_polarisability_Å3_per_formula_unit": 71.1, "static_permittivity_tensor": [[14.4, 0, 0], [0, 14.4, 0], [0, 0, 14.4]], "electronic_permittivity_tensor": [[12.4, 0, 0], [0, 12.4, 0], [0, 0, 12.4]], "born_charges_e": [{"site": "Ga1", "mean": 1.99, "tensor": [[1.99, -0.03, -0.03], [-0.03, 1.99, -0.03], [-0.03, -0.03, 1.99]]}, {"site": "Ga2", "mean": 2.23, "tensor": [[2.23, -0.02, -0.02], [-0.02, 2.23, -0.02], [-0.02, -0.02, 2.23]]}, {"site": "Sb", "mean": -1.64}, {"site": "As1", "mean": -2.2}, {"site": "As2", "mean": -2.17, "tensor": [[-2.35, 0, 0], [0, -2.08, 0.09], [0, 0.09, -2.08]]}], "infrared_active_frequencies_cm-1": [57, 79, 199, 213, 225, 242, 249, 260], "permittivity_that_each_adds": [0.0, 0.0, 0.0, 0.01, 0.06, 0.01, 0.11, 1.74], "other_optical_frequencies_cm-1": [61, 62, 80, 209, 227, 228, 237, 241, 251, 257], "highest_polar_longitudinal_frequency_cm-1": 278}, "ground_state": {"method": "r²SCAN", "program": "dft", "energy_above_hull_meV_per_atom": 18, "magnetic_order": "none"}, "notes_on_the_results": {"notes": ["The k-mesh may be coarse for the vibrations. It wasn't refined further, since a small error in their forces would change the static permittivity by under 4%.", "The least direct gap is only 0.55 eV in r²SCAN, whose gaps are usually too narrow, so the electronic permittivity and the figures that follow from it may be too large. In our tests r²SCAN's ε∞ was 7% above measurement in GaAs, but 29% in Cu₂O, whose band edge has d states.", "Of the 1.92 that the ions add to the mean permittivity, 1.74 comes from the vibration at 260 cm⁻¹ (kinetic energy 52% Ga and 45% As). The lowest vibration that adds 0.1 or more is at 249 cm⁻¹ (53% Ga and 39% As), and adds 0.11. The polar vibrations' mean frequency, weighted by what each adds and taken over inverse squares, is 259 cm⁻¹.", "The lowest optical vibration's kinetic energy is 43% Ga, 33% Sb and 23% As, and the highest one's 52% Ga and 45% As.", "The remaining notes are on the crystal's structure and ground state.", "Without spin–orbit coupling, a narrow gap in r²SCAN of a compound of Sb, Te, Hg or Tl can be too wide as well as too narrow."]}, "run_times": {"this_property": ["r²SCAN DFPT Γ-point phonons, permittivity and Born charges with their ground state (16 atoms, 5×5×5 k-mesh, 5×5×5 k-mesh for the density and further k-points of its own for the field's response): 2.5 min on 16 vCPUs (AMD EPYC)."]}}